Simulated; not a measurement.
{"material": "amorphous Si₇₃H₁₉C₈ at 1.978 g/cm³", "family": "covalent amorphous films", "design": {"base": "Si", "second": "H", "second_percent": 19, "third": "C", "third_percent": 8, "fourth": null, "fourth_percent": 0, "packing": 87}, "nominal_atomic_percent": {"C": 8.0, "H": 19.0, "Si": 73.0}, "method": "One cell of this glass, which learned potentials quenched from the melt and DFT then relaxed. One cell's values scatter about the glass's. Springs hindered gas molecules from forming while it was hot, and where there is Si they also hinder any O from bonding to C or H. The density is an input. So fast a quench leaves far more dangling bonds than a real film has, and the composition may really crystallise or unmix. VASP then calculated the cells in r²SCAN+rVV10 at one k-point, without spin. A cell counts as relaxed if no force is over 0.15 eV/Å. A learned potential proposes how the ions follow a strain or a field, and directions in which it slides are pinned. That can leave one cell's modulus a fifth too high. The moduli are Voigt's averages, an upper bound. Neighbours are counted within 0.4 Å of the sum of their covalent radii but not across four-membered rings, and their means are over the atoms other than hydrogen. The mean bond length averages each kind of bond's median, and leaves out bonds to hydrogen. The formation energy is from the elements' crystals and molecules, whose runs had their own cutoff and k-meshes, with no correction. The electrons' responses are plain r²SCAN's. The spectrum is of independent electrons on a finer mesh, with the empty bands raised by HSE06's shift. The index is at 633 nm, from ε∞ in a finite field, with that spectrum's dispersion. A defect's absorption can pull a cell's index below √ε∞.", "check_against_measurements": {"summary": "Against measurements on deposited films, at their measured densities, this method's mean error, and its root-mean-square error in a change, were: Young's modulus 15% high and 31% (9 cases, and 4 with no value); index 31% high and 76% (10 cases, and 7 with no value); dielectric constant κ 4% low and 23% (13 cases, and 1 with no value). Over amorphous materials of all sorts, they were 1% high and 2% for 50 bond lengths, and 1% high and 13% for 53 coordination numbers. The index did no better than predicting no change. No formation energy or thermal conductivity was compared.", "properties": {"Young's modulus": {"bar": "missed, with an error in a change of 31%, against a bar of 22% and 143% for predicting no change", "least_change_taken_as_resolved": "37%"}, "dielectric constant κ": {"bar": "missed, with an error in a change of 23%, against a bar of 15% and 40% for predicting no change", "least_change_taken_as_resolved": "27%"}, "mean bond length": {"bar": "missed, with an error in a change of 2.7% among films, against a bar of 2% and 22% for predicting no change", "least_change_taken_as_resolved": "4%"}, "mean coordination number": {"bar": "missed, with an error in a change of 13% (15% among films), against a bar of 10% and 69% for predicting no change", "least_change_taken_as_resolved": "17%"}}, "failed": {"refractive index": "an error in a change of 76%, against a bar of 3.5% and 18% for predicting no change"}}, "caution": "Some of these results are doubtful; see the notes after them.", "atoms_in_the_cell": {"C": 9, "H": 22, "Si": 85}, "density_g_per_cm3": 1.978, "youngs_modulus_gpa": 78.354, "mean_coordination": 3.979, "mean_bond_length_angstrom": 2.326, "formation_energy_ev_per_atom": 0.209, "pressure_gpa": -1.169, "bulk_modulus_gpa": 48.124, "shear_modulus_gpa": 31.886, "hse06_gap_between_levels_at_gamma_ev": 0.283, "failures": ["It gave no response to a field. Its gap in r²SCAN is under 0.25 eV, which is too narrow for a finite field."], "structure_from_the_learned_potential": {"cubic_cell_side_angstrom": 12.833, "positions_angstrom": {"C": [[5.612, 10.275, 1.454], [11.428, 2.629, 1.303], [11.236, 6.648, 1.778], [8.791, 8.353, 3.094], [10.131, 9.132, 2.724], [7.499, 4.148, 1.384], [9.125, 9.787, 12.812], [10.963, 7.28, 0.623], [8.616, 11.91, 2.988]], "H": [[7.965, 8.996, 3.409], [6.14, 6.29, 12.732], [10.111, 4.16, 3.456], [8.925, 10.787, 0.373], [8.309, 9.143, 0.326], [8.19, 4.61, 0.679], [11.527, 5.594, 1.801], [10.724, 3.435, 1.51], [10.859, 1.708, 1.164], [7.956, 3.262, 1.82], [5.818, 9.268, 1.822], [3.932, 6.163, 0.65], [12.07, 2.507, 2.179], [8.802, 0.145, 3.116], [7.884, 11.613, 3.747], [5.4, 10.932, 2.298], [8.412, 7.761, 2.256], [6.509, 10.647, 0.956], [8.384, 0.411, 0.427], [7.261, 4.874, 2.163], [6.584, 3.866, 0.864], [8.157, 11.758, 2.014]], "Si": [[1.126, 5.903, 9.159], [10.691, 11.621, 10.439], [2.452, 8.084, 2.586], [8.268, 4.254, 9.593], [9.321, 7.067, 4.511], [4.783, 1.23, 2.976], [0.948, 0.005, 6.886], [3.408, 5.799, 8.565], [7.699, 6.521, 10.008], [1.468, 1.608, 5.34], [11.236, 7.695, 3.339], [1.381, 4.553, 0.037], [3.875, 1.599, 5.464], [10.207, 10.963, 3.281], [0.7, 6.379, 11.437], [10.568, 6.886, 8.246], [11.168, 10.977, 8.253], [9.072, 2.868, 11.241], [6.675, 4.634, 6.856], [3.918, 10.529, 5.351], [1.435, 4.897, 4.833], [12.453, 2.997, 12.591], [9.606, 1.66, 6.559], [4.148, 8.503, 4.146], [0.182, 3.435, 6.117], [7.05, 10.74, 9.908], [9.338, 4.661, 4.632], [12.797, 7.447, 7.829], [10.965, 4.215, 11.231], [2.456, 0.46, 8.621], [1.205, 10.179, 10.332], [7.949, 0.983, 11.958], [1.994, 8.334, 11.571], [6.181, 12.829, 10.825], [3.731, 6.126, 2.139], [12.713, 10.51, 0.833], [0.389, 9.741, 8.162], [2.944, 3.397, 11.427], [12.495, 11.722, 2.809], [0.556, 8.174, 3.931], [3.095, 11.451, 9.958], [3.37, 5.176, 6.196], [12.7, 11.689, 11.623], [1.684, 10.684, 6.352], [8.936, 7.694, 6.744], [5.323, 5.032, 4.945], [10.844, 10.876, 5.441], [0.295, 3.799, 8.474], [6.113, 1.352, 8.857], [8.271, 0.698, 8.216], [10.596, 4.551, 8.723], [4.491, 0.49, 7.446], [4.57, 4.745, 10.313], [1.07, 7.022, 5.817], [1.387, 0.523, 3.261], [2.044, 9.468, 0.77], [11.374, 12.763, 6.705], [4.133, 12.34, 11.868], [4.352, 8.577, 11.308], [3.36, 7.542, 6.077], [10.631, 9.123, 0.908], [4.694, 7.752, 7.977], [9.42, 9.954, 7.039], [5.7, 2.779, 4.461], [5.727, 6.592, 11.332], [9.729, 7.724, 10.27], [2.76, 2.078, 2.081], [5.317, 11.141, 7.149], [9.123, 9.926, 10.946], [4.862, 9.837, 9.261], [7.862, 3.008, 5.449], [1.566, 2.289, 9.818], [7.644, 11.321, 7.675], [5.678, 6.764, 3.379], [6.123, 3.646, 8.909], [3.456, 12.467, 4.096], [10.681, 3.739, 6.442], [0.704, 1.112, 11.689], [4.225, 10.287, 0.19], [2.165, 4.399, 2.387], [9.514, 0.775, 10.199], [11.147, 6.548, 11.751], [0.159, 10.307, 4.654], [6.965, 6.844, 7.753], [2.872, 1.374, 12.648]]}}, "structure_relaxed_by_dft": {"cubic_cell_side_angstrom": 12.833, "positions_angstrom": {"C": [[5.607, 10.231, 1.436], [11.429, 2.66, 1.31], [11.217, 6.653, 1.793], [8.779, 8.41, 3.088], [10.14, 9.165, 2.726], [7.529, 4.118, 1.362], [9.131, 9.785, 12.815], [10.993, 7.299, 0.622], [8.615, 11.943, 2.982]], "H": [[7.987, 9.073, 3.459], [6.149, 6.326, 12.757], [10.111, 4.189, 3.426], [8.917, 10.782, 0.388], [8.327, 9.12, 0.336], [8.231, 4.617, 0.688], [11.482, 5.591, 1.817], [10.72, 3.468, 1.511], [10.853, 1.735, 1.185], [7.995, 3.223, 1.779], [5.816, 9.214, 1.786], [3.952, 6.156, 0.655], [12.075, 2.546, 2.19], [8.788, 0.175, 3.167], [7.88, 11.598, 3.723], [5.411, 10.873, 2.3], [8.359, 7.861, 2.238], [6.506, 10.608, 0.933], [8.461, 0.335, 0.398], [7.261, 4.81, 2.165], [6.631, 3.84, 0.804], [8.17, 11.832, 1.994]], "Si": [[1.123, 5.881, 9.134], [10.685, 11.634, 10.446], [2.435, 8.075, 2.596], [8.271, 4.261, 9.617], [9.286, 7.075, 4.501], [4.684, 1.277, 3.053], [0.957, 0.001, 6.909], [3.417, 5.763, 8.555], [7.694, 6.529, 10.024], [1.428, 1.617, 5.376], [11.21, 7.705, 3.346], [1.379, 4.552, 0.041], [3.835, 1.605, 5.463], [10.213, 10.998, 3.276], [0.698, 6.357, 11.415], [10.548, 6.885, 8.244], [11.162, 10.97, 8.277], [9.052, 2.859, 11.271], [6.67, 4.609, 6.838], [3.914, 10.511, 5.367], [1.423, 4.918, 4.864], [12.458, 2.998, 12.589], [9.625, 1.647, 6.573], [4.125, 8.483, 4.166], [0.161, 3.441, 6.116], [7.063, 10.739, 9.886], [9.353, 4.676, 4.618], [12.776, 7.444, 7.827], [10.948, 4.218, 11.25], [2.458, 0.45, 8.649], [1.216, 10.162, 10.316], [7.965, 0.954, 11.972], [1.989, 8.304, 11.552], [6.191, 12.813, 10.834], [3.751, 6.149, 2.145], [12.741, 10.506, 0.806], [0.391, 9.733, 8.144], [2.972, 3.415, 11.445], [12.486, 11.742, 2.778], [0.524, 8.211, 3.912], [3.112, 11.425, 9.934], [3.416, 5.108, 6.196], [12.716, 11.686, 11.599], [1.68, 10.69, 6.343], [8.921, 7.699, 6.737], [5.343, 5.035, 4.926], [10.835, 10.894, 5.437], [0.29, 3.765, 8.468], [6.12, 1.345, 8.872], [8.279, 0.698, 8.211], [10.569, 4.56, 8.763], [4.485, 0.488, 7.451], [4.596, 4.745, 10.333], [1.022, 7.058, 5.795], [1.356, 0.532, 3.291], [2.042, 9.441, 0.753], [11.389, 12.759, 6.722], [4.123, 12.326, 11.85], [4.343, 8.565, 11.282], [3.326, 7.469, 6.077], [10.649, 9.137, 0.906], [4.682, 7.732, 7.964], [9.434, 9.951, 7.046], [5.744, 2.777, 4.476], [5.725, 6.601, 11.354], [9.731, 7.729, 10.263], [2.691, 2.084, 2.09], [5.336, 11.143, 7.135], [9.125, 9.927, 10.945], [4.874, 9.828, 9.239], [7.912, 2.993, 5.452], [1.588, 2.294, 9.841], [7.659, 11.331, 7.652], [5.704, 6.799, 3.379], [6.133, 3.64, 8.896], [3.446, 12.434, 4.069], [10.67, 3.748, 6.47], [0.699, 1.108, 11.694], [4.21, 10.281, 0.175], [2.172, 4.433, 2.418], [9.528, 0.8, 10.189], [11.162, 6.553, 11.756], [0.144, 10.343, 4.638], [6.961, 6.827, 7.758], [2.873, 1.367, 12.649]]}}, "notes_on_the_results": {"known_limit": "A later test found that the cells of amorphous Si₇₃H₁₉C₈ at 1.978 g/cm³ (a packing of 87) have partly unmixed. On average, Si is 97% of the atoms in a cell's richer half and 52% in the other, where a random mix would give about 80% and 66%. The means over the cells may therefore depend on their size, and needn't be a uniform film's. "}, "run_times": ["melt and quenches on learned NEPs in LAMMPS, and an anneal on PET-MAD-S 1.6, 6 runs (115 to 117 atoms): 3,942 to 7,462 s each on 4 vCPUs (AMD EPYC, Intel Xeon).", "r²SCAN+rVV10 relaxation in VASP, 6 runs (115 to 117 atoms): 365 to 1,398 s each on 16 vCPUs (AMD EPYC, Intel Xeon).", "r²SCAN response to a field in VASP, 2 runs (115 atoms): 1,793 to 3,719 s each on 16 vCPUs (AMD EPYC, Intel Xeon).", "r²SCAN+rVV10 force constants in VASP, 2 runs (115 atoms): 960 to 1,205 s each on 16 vCPUs (AMD EPYC).", "r²SCAN+rVV10 elastic constants in VASP, 6 runs (115 to 117 atoms): 846 to 1,887 s each on 16 vCPUs (AMD EPYC, Intel Xeon).", "HSE06 levels in VASP, 4 runs (115 to 117 atoms): 87 to 241 s each on 16 vCPUs (AMD EPYC, Intel Xeon).", "r²SCAN optical spectrum in VASP, 4 runs (115 to 117 atoms): 437 to 922 s each on 16 vCPUs (AMD EPYC, Intel Xeon).", "r²SCAN response to a field in VASP, with no result, 2 runs: 122 to 141 s each on 16 vCPUs (AMD EPYC)."]}